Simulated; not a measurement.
{"formula": "MoMnAs2", "space_group": "Pmn2_1", "property": "orbital make-up of the electronic states", "method": {"name": "r²SCAN, with Löwdin's projections of the states", "program": "our DFT code", "known_error": "In our tests on 61 crystals, our DFT code and VASP agreed within 0.05 eV on a centre and 1 point on a share nine times in ten, but another choice of orbitals often changes a share by 10 to 60% of itself, and typically moves a centre by 0.1 eV, or by 0.3 for an early metal's d and 0.7 for a metal's p."}, "notes": ["Our DFT code projects the states on free atoms' orbitals, made orthogonal by Löwdin's method, and our own script averages over energy, so counts and shares are approximate.", "A shell's centre is the mean energy of the middle 80% of its filled states, over all its element's atoms, and its marks are the means around their 10% and 90% points. Its count includes its share of the bonds, so a formally empty shell has one too.", "Energies are from the Fermi level, and states are counted down to −12 eV, or −17 for Mo 4d, As 4s and As 4p. A shell may have gaps between its marks, so its centre is a mean and needn't be a level. Weight in a distant band can pull a mark far out, and the centre too.", "Densities of states are of both spins, and are converged to about 5%, except beside narrow peaks and in dips. Those at the Fermi level are averaged over about 0.1 eV, so beside a steep edge they take in its tail.", "The rest of the states lies in shells that aren't named, such as most elements' outer s, or in no orbital, as between the atoms. Most metals' empty p shells aren't projected on, so their neighbours' counts and shares take in part of that weight.", "The remaining notes are on the crystal's structure and ground state.", "r²SCAN can give a metal moments that are too large, or that the real one lacks, and can choose the wrong order."], "values": {"filled_shells": {"Mo 4d": {"electrons_per_atom": 5.5, "centre_eV": -2.64, "lower_mark_eV": -6.9, "upper_mark_eV": -0.5}, "Mn 3d": {"electrons_per_atom": 5.6, "centre_eV": -3.0, "lower_mark_eV": -4.8, "upper_mark_eV": -1.0}, "As 4s": {"electrons_per_atom": 1.6, "centre_eV": -11.82, "lower_mark_eV": -13.2, "upper_mark_eV": -8.0}, "As 4p": {"electrons_per_atom": 3.6, "centre_eV": -4.1, "lower_mark_eV": -6.3, "upper_mark_eV": -1.7}}, "states_at_the_fermi_level_per_eV_per_atom": 0.25, "mean_states_per_eV_per_atom_in_ranges_from_the_fermi_level": {"−1.5 to 0 eV": 0.61, "−0.3 to 0 eV": 0.36, "0 to 0.3 eV": 0.29, "0 to 1.5 eV": 0.6}, "shares_at_the_fermi_level_percent": {"Mo 4d": 53, "Mn 3d": 21, "As 4p": 19, "As 4s": 3, "the rest": 5}, "states_at_the_fermi_level_per_eV_per_atom_of_its_element": {"Mo 4d": 0.53, "Mn 3d": 0.21, "As 4s": 0.014, "As 4p": 0.094}}, "structure": {"cell": {"a": 3.41, "b": 5.903, "c": 6.403}, "sites": [["Mo", "2a", 0, 0.2467, 0], ["Mn", "2a", 0, 0.7465, 0.1139], ["As", "2a", 0, 0.0524, 0.3806], ["As", "2a", 0, 0.5506, 0.733]], "relaxed_in": "r²SCAN", "starting_structure": "a calculated one from the Materials Project"}, "ground_state": {"method": "r²SCAN", "program": "our DFT code", "energy_above_hull_meV_per_atom": 34, "magnetic_order": "ferromagnetic"}, "notes_on_the_results": {"notes": ["Within 1.5 eV of the Fermi level the density of states, per eV and atom and averaged over about 0.1 eV, is highest (1.01) at the upper end of that range. Within 1.5 eV of the Fermi level it is lowest (0.22) at +0.05 eV."]}, "run_times": {"this_property": ["Our DFT code, r²SCAN single point with density of states (8 atoms, 360 k-points, 2,090-point k-mesh for the density of states, spin-polarised): 98 s on 16 vCPUs (AMD EPYC)."]}}